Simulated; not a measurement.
{"formula": "LiLa2IrO6", "space_group": "P2_1/c", "property": "effective masses", "method": {"name": "r²SCAN without spin–orbit coupling or phonons, as the bare bands' conductivity masses, averaged over each edge's carriers at 300 K", "program": "The DFT code and BoltzTraP2 26.3.1", "known_error": "We have no test on magnets or on bands as narrow as its electrons' and holes', whose masses depend strongly on the functional, and whose real carriers often hop as small polarons."}, "notes": ["A carrier's mass is the harmonic mean over directions.", "The distance to the next band is the least at one k-point, among the states within 0.1 eV of the edge.", "Spin–orbit coupling on its heavy atoms can change the masses markedly.", "The moments are held in their order, which a real crystal may have lost at 300 K. Another order, even of nearly the same energy, can halve or double a heavy mass.", "Values are capped at 50 mₑ. A heavier mass is only rough, and the interpolation's noise can make it far too light.", "The remaining notes are on the crystal's structure and ground state.", "The magnetic orders were compared without spin–orbit coupling, which is strong on Ir, and can change which is lowest.", "r²SCAN can choose the wrong magnetic order, or give one to a crystal that really has none."], "caution": "Some of these results are doubtful; see the notes after them.", "structure": {"cell": {"a": 5.528, "b": 5.627, "c": 9.566, "beta": 124.04}, "sites": [["Li", "2a", 0, 0, 0], ["La", "4e", 0.2366, 0.0505, 0.7456], ["Ir", "2d", 0.5, 0, 0.5], ["O", "4e", 0.1663, 0.1993, 0.4558], ["O", "4e", 0.2679, 0.7203, 0.4592], ["O", "4e", 0.3325, 0.0171, 0.2541]], "relaxed_in": "r²SCAN", "starting_structure": "a measured one from the Crystallography Open Database"}, "values": {"electron_mass_mₑ": 5.6, "electron_masses_by_direction_mₑ": {"at 14° from c": 3.1, "at 14° from the normal to the bc plane": 6.5, "along b": 17}, "electron_density_of_states_mass_mₑ": 4.6, "effective_density_of_conduction_states_at_300_K_per_cm3": 2.5e+20, "distance_to_the_next_conduction_band_of_its_spin_eV": 0.0, "hole_mass_mₑ": 27, "hole_masses_by_direction_mₑ": {"at 7° from c": 13, "at 7° from the normal to the bc plane": 37, "along b": "over 50"}, "hole_density_of_states_mass_mₑ": 19, "effective_density_of_valence_states_at_300_K_per_cm3": 2e+21, "distance_to_the_next_valence_band_of_its_spin_eV": 0.0}, "ground_state": {"method": "r²SCAN", "program": "dft", "energy_above_hull_meV_per_atom": 0, "magnetic_order": "antiferromagnetic"}, "notes_on_the_results": {"notes": ["Holes: 12.7 mₑ at 7° from c, 36.9 at 7° from the normal to the bc plane and 190 along b, with a harmonic mean of 26.9. Their density-of-states mass, with all bands and valleys, is 18.6 mₑ. At the edge's own wavevector, the next band of its spin lies 0.08 eV lower. Among the states within 0.1 eV of the edge, that vertical distance falls to zero.", "The gap of these bands, 0.39 eV, is well under HSE06's, 1.59, but HSE06 can overstate the gaps of such compounds, so either may be the nearer.", "The real crystal may be a metal, without these band edges.", "The magnetic cell is twice as large as the crystal's primitive cell. That folds the bands, so the next band can be the same one, brought from another wavevector.", "The remaining notes are on the crystal's structure and ground state.", "The ground state's band edges weren't searched for again with spin–orbit coupling, so its gap with that may be too wide.", "Without a U, the gap in r²SCAN of a compound with moments on an open d shell can be several times too narrow.", "By the formula's charges, its Ir has four 5d electrons, and in an octahedron spin–orbit coupling usually leaves such an ion with no moment (J = 0). So the real crystal may well have no moments on Ir, and no order of them. In our tests K₂OsBr₆ and Ba₂YIrO₆ kept their moments even with the coupling, though both are really non-magnetic (Warzanowski et al., doi:10.1103/PhysRevB.108.125120, 2023; and Hammerath et al., arXiv:1707.06027, 2017)."]}, "run_times": {"this_property": ["r²SCAN single point with band energies, 6 runs (40 atoms, 96 k-points, spin-polarised): from 59 s (bands at 1 k-point) to 8.9 min (bands at 320 k-points) on 16 vCPUs (AMD EPYC), summing to 30 min.", "BoltzTraP2, band interpolation and Boltzmann transport (40 atoms, 16 bands, 363 irreducible k-points): 7 s on 4 vCPUs (AMD EPYC).", "Together these used 8.1 vCPU-hours."]}}